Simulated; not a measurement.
{"formula": "C14H13CoNO7", "space_group": "P-1", "property": "electric field gradients and quadrupole couplings", "method": {"name": "r²SCAN+rVV10", "program": "dft", "known_error": "In our tests on 74 crystals, none a known magnet or with a U, 83 quadrupole couplings lay typically 10% from the measured ones, but small ones can be far off, and in four salts with nearly degenerate d orbitals Fe's Mössbauer splittings were mostly 1.6 to 3 times too large."}, "notes": ["The gradients are for atoms at rest. Vzz is the tensor's principal value of largest size. A coupling is the size of eQVzz/h, for the isotope's tabulated quadrupole moment Q (Stone, IAEA, INDC(NDS)-0833, 2021). A site's number counts its element's sites in the structure's order.", "The gradients are those of the magnetic state, whose order, uneven filling of the orbitals or slight distortion can give a site a gradient or an asymmetry that the structure's symmetry forbids. Where it makes a site's atoms differ, the largest is given. An NQR line leaves out the hyperfine field of that order, which would split it.", "Our tests had no ²H, and no ¹⁴N in a molecule. Where water or a CH₃, NH₃ or NH₄ group turns, a measured coupling is an average, and can be far smaller.", "The remaining notes are on the crystal's structure and ground state.", "Without a U, the gap in r²SCAN+rVV10 of a compound with moments on an open d shell can be several times too narrow.", "r²SCAN+rVV10 can choose the wrong magnetic order, or give one to a crystal that really has none."], "caution": "Some of these results are doubtful; see the notes after them.", "values": {"sites": {"N": {"Vzz_1e21_V_per_m2": -4.96, "asymmetry": 0.16, "isotope": "14N", "quadrupole_coupling_size_MHz": 2.45, "highest_NQR_line_MHz": 1.94}, "H1": {"Vzz_1e21_V_per_m2": 3.47, "asymmetry": 0.1, "isotope": "2H", "quadrupole_coupling_size_MHz": 0.24, "highest_NQR_line_MHz": 0.186}, "H2": {"Vzz_1e21_V_per_m2": 2.85, "asymmetry": 0.09, "isotope": "2H", "quadrupole_coupling_size_MHz": 0.197, "highest_NQR_line_MHz": 0.152}, "H3": {"Vzz_1e21_V_per_m2": 3.35, "asymmetry": 0.09, "isotope": "2H", "quadrupole_coupling_size_MHz": 0.231, "highest_NQR_line_MHz": 0.179}, "H4": {"Vzz_1e21_V_per_m2": 2.77, "asymmetry": 0.07, "isotope": "2H", "quadrupole_coupling_size_MHz": 0.191, "highest_NQR_line_MHz": 0.147}, "H5": {"Vzz_1e21_V_per_m2": 2.79, "asymmetry": 0.1, "isotope": "2H", "quadrupole_coupling_size_MHz": 0.193, "highest_NQR_line_MHz": 0.149}, "H6": {"Vzz_1e21_V_per_m2": 2.91, "asymmetry": 0.05, "isotope": "2H", "quadrupole_coupling_size_MHz": 0.201, "highest_NQR_line_MHz": 0.153}, "H7": {"Vzz_1e21_V_per_m2": 3.16, "asymmetry": 0.08, "isotope": "2H", "quadrupole_coupling_size_MHz": 0.219, "highest_NQR_line_MHz": 0.168}, "H8": {"Vzz_1e21_V_per_m2": 2.61, "asymmetry": 0.06, "isotope": "2H", "quadrupole_coupling_size_MHz": 0.18, "highest_NQR_line_MHz": 0.138}, "H9": {"Vzz_1e21_V_per_m2": 2.87, "asymmetry": 0.01, "isotope": "2H", "quadrupole_coupling_size_MHz": 0.198, "highest_NQR_line_MHz": 0.149}, "H10": {"Vzz_1e21_V_per_m2": 2.93, "asymmetry": 0.05, "isotope": "2H", "quadrupole_coupling_size_MHz": 0.202, "highest_NQR_line_MHz": 0.154}, "H11": {"Vzz_1e21_V_per_m2": 2.88, "asymmetry": 0.08, "isotope": "2H", "quadrupole_coupling_size_MHz": 0.199, "highest_NQR_line_MHz": 0.153}, "H12": {"Vzz_1e21_V_per_m2": 2.7, "asymmetry": 0.06, "isotope": "2H", "quadrupole_coupling_size_MHz": 0.187, "highest_NQR_line_MHz": 0.143}, "H13": {"Vzz_1e21_V_per_m2": 3.47, "asymmetry": 0.1, "isotope": "2H", "quadrupole_coupling_size_MHz": 0.24, "highest_NQR_line_MHz": 0.186}, "Co": {"Vzz_1e21_V_per_m2": -10.8, "asymmetry": 0.76, "Vzz_axis": "at 41° to its shortest bond (to O)", "isotope": "59Co", "quadrupole_coupling_size_MHz": 109, "highest_NQR_line_MHz": 22.0}, "C1": {"Vzz_1e21_V_per_m2": -2.56, "asymmetry": 0.76}, "C2": {"Vzz_1e21_V_per_m2": -3.52, "asymmetry": 0.66}, "C3": {"Vzz_1e21_V_per_m2": 2.24, "asymmetry": 0.2}, "C4": {"Vzz_1e21_V_per_m2": 2.42, "asymmetry": 0.47}, "C5": {"Vzz_1e21_V_per_m2": 2.76, "asymmetry": 0.12}, "C6": {"Vzz_1e21_V_per_m2": 2.58, "asymmetry": 0.6}, "C7": {"Vzz_1e21_V_per_m2": 3.29, "asymmetry": 0.05}, "C8": {"Vzz_1e21_V_per_m2": 3.8, "asymmetry": 0.42}, "C9": {"Vzz_1e21_V_per_m2": 3.35, "asymmetry": 0.06}, "C10": {"Vzz_1e21_V_per_m2": 2.64, "asymmetry": 0.24}, "C11": {"Vzz_1e21_V_per_m2": -1.21, "asymmetry": 0.96}, "C12": {"Vzz_1e21_V_per_m2": 4.37, "asymmetry": 0.03}, "C13": {"Vzz_1e21_V_per_m2": 3.67, "asymmetry": 0.4}, "C14": {"Vzz_1e21_V_per_m2": 3.44, "asymmetry": 0.28}, "O1": {"Vzz_1e21_V_per_m2": -12.6, "asymmetry": 0.86, "isotope": "17O", "quadrupole_coupling_size_MHz": 7.81, "highest_NQR_line_MHz": 2.12}, "O2": {"Vzz_1e21_V_per_m2": -12.1, "asymmetry": 0.91, "isotope": "17O", "quadrupole_coupling_size_MHz": 7.48, "highest_NQR_line_MHz": 2.01}, "O3": {"Vzz_1e21_V_per_m2": -13.3, "asymmetry": 0.65, "isotope": "17O", "quadrupole_coupling_size_MHz": 8.22, "highest_NQR_line_MHz": 2.3}, "O4": {"Vzz_1e21_V_per_m2": -13.0, "asymmetry": 0.57, "isotope": "17O", "quadrupole_coupling_size_MHz": 8.03, "highest_NQR_line_MHz": 2.28}, "O5": {"Vzz_1e21_V_per_m2": -12.8, "asymmetry": 0.55, "isotope": "17O", "quadrupole_coupling_size_MHz": 7.94, "highest_NQR_line_MHz": 2.26}, "O6": {"Vzz_1e21_V_per_m2": -11.1, "asymmetry": 0.87, "isotope": "17O", "quadrupole_coupling_size_MHz": 6.9, "highest_NQR_line_MHz": 1.86}, "O7": {"Vzz_1e21_V_per_m2": -11.6, "asymmetry": 0.93, "isotope": "17O", "quadrupole_coupling_size_MHz": 7.18, "highest_NQR_line_MHz": 1.92}}}, "structure": {"cell": {"a": 4.633, "b": 9.687, "c": 14.812, "alpha": 100.91, "beta": 92.53, "gamma": 95.93}, "sites": [["N", "2i", 0.1142, 0.2894, 0.2683], ["H", "2i", 0.0733, 0.1313, 0.5241], ["H", "2i", 0.0509, 0.4031, 0.6121], ["H", "2i", 0.2137, 0.9329, 0.4307], ["H", "2i", 0.1924, 0.9215, 0.885], ["H", "2i", 0.2592, 0.4968, 0.2643], ["H", "2i", 0.2521, 0.3664, 0.9033], ["H", "2i", 0.3152, 0.7332, 0.3206], ["H", "2i", 0.3519, 0.1365, 0.1994], ["H", "2i", 0.3839, 0.5753, 0.5454], ["H", "2i", 0.4199, 0.9357, 0.0428], ["H", "2i", 0.4688, 0.3925, 0.0632], ["H", "2i", 0.4988, 0.3146, 0.2032], ["H", "2i", 0.5125, 0.7324, 0.4105], ["Co", "2i", 0.2366, 0.1184, 0.6948], ["C", "2i", 0.0557, 0.8119, 0.695], ["C", "2i", 0.1145, 0.4302, 0.2975], ["C", "2i", 0.0557, 0.5163, 0.6343], ["C", "2i", 0.0958, 0.7876, 0.079], ["C", "2i", 0.1009, 0.8546, 0.9302], ["C", "2i", 0.1516, 0.2375, 0.0995], ["C", "2i", 0.1525, 0.3068, 0.951], ["C", "2i", 0.2244, 0.8092, 0.1754], ["C", "2i", 0.2248, 0.8649, 0.0182], ["C", "2i", 0.2723, 0.3208, 0.0403], ["C", "2i", 0.2449, 0.7569, 0.6262], ["C", "2i", 0.2382, 0.6124, 0.5976], ["C", "2i", 0.2994, 0.2415, 0.1926], ["C", "2i", 0.4564, 0.8505, 0.585], ["O", "2i", 0.0353, 0.8662, 0.4205], ["O", "2i", 0.0287, 0.9388, 0.7263], ["O", "2i", 0.0691, 0.7653, 0.2356], ["O", "2i", 0.3735, 0.2085, 0.4699], ["O", "2i", 0.4814, 0.8681, 0.1913], ["O", "2i", 0.4614, 0.984, 0.6061], ["O", "2i", 0.508, 0.7144, 0.3431]], "relaxed_in": "r²SCAN+rVV10", "starting_structure": "a measured one from the Crystallography Open Database"}, "ground_state": {"method": "r²SCAN+rVV10", "program": "dft", "energy_above_hull_meV_per_atom": 160, "magnetic_order": "ferromagnetic", "kind_of_order_is_decided_in_this_method": false}, "notes_on_the_results": {"notes": ["By Löwdin's projections, Co's d orbitals hold 7.25 electrons, and dxy + dx²−y² − (dxz + dyz)/2 − dz² is −0.38, with z along the axis of Vzz. These counts move charge from anions to cations, so they compare only between sites with like neighbours, and to about 0.03 electron. A positive imbalance makes Vzz more positive, but uneven p orbitals, which aren't counted, often outweigh it.", "Where the asymmetry is near 1, Vzz's sign and axis say little.", "The remaining notes are on the crystal's structure and ground state.", "The magnetic order is undecided, since the lowest states are too close to rank with confidence."]}, "run_times": {"this_property": ["r²SCAN+rVV10 single point with electric field gradients (72 atoms, 96 k-points, spin-polarised): 11 min on 32 vCPUs (Intel Xeon).", "r²SCAN+rVV10 single point (72 atoms, 96 k-points, spin-polarised): 13 min on 32 vCPUs (Intel Xeon).", "Together these used 13 vCPU-hours."]}}